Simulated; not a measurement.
{"formula": "Li4YPu3S8", "space_group": "R-3m", "property": "magnetic ground state among collinear orders", "method": {"name": "r²SCAN", "program": "dft", "known_error": "On compounds of Ce, Yb and the actinides in our tests, it told rightly whether a magnet has a net moment or is an antiferromagnet in 29 of 41, and gave moments to 30 of 43 that have no magnetic order."}, "notes": ["The moments are spins alone, and a site's is that within a sphere whose radius is about 0.4 of its atom's shortest bond.", "A label such as S1 counts that element's sites, in the structure's order.", "The values with spin–orbit coupling rest on a further run, with no atom moved and the spins started along c. All the others leave it out. A small change in an actinide's spin doesn't show that the coupling matters little.", "A partly filled 5f shell has several states in r²SCAN, and a calculation can end in one that is up to 0.1 eV per atom above the lowest, with another gap and another ranking of the magnetic orders.", "The moments on plutonium are the spins alone, without the orbital moment, which opposes the spin and is usually as large or larger. The real moments on plutonium, and their order, may be quite different, or they may vanish. With five 5f electrons plutonium's real moment is about 1 μB at most, and with six it is zero, so a larger spin here doesn't mean a larger real moment.", "r²SCAN puts the filled 5f levels of plutonium too high and the empty ones too low, so the real gap may be much wider than r²SCAN's.", "With spin–orbit coupling a gap in r²SCAN is usually too narrow, so it needn't be nearer the real one than the gap without."], "caution": "Some of these results are doubtful; see the notes after them.", "values": {"magnetic_order": "ferromagnetic", "kind_of_order_is_decided_in_this_method": true, "net_moment_μB_per_formula_unit": 15.0, "magnetisation_T": 0.51, "site_moments_μB": {"Pu": 4.72, "S1": -0.08, "S2": -0.04}, "with_spin_orbit": {"sizes_of_spin_moments_μB": {"Pu": 4.54}, "net_spin_moment_μB_per_formula_unit": 14.55}, "without_it_on_the_same_k_points": {"sizes_of_spin_moments_μB": {"Pu": 4.72}, "net_spin_moment_μB_per_formula_unit": 15.0}, "list_of_orders": [{"order": "parallel spins", "energy_meV_per_magnetic_atom": 0}, {"order": "spins opposed in none of the Pu–Pu pairs at 3.99 Å and all at 6.58 Å", "energy_meV_per_magnetic_atom": 1.0}, {"order": "spins opposed in 1/3 of the Pu–Pu pairs at 3.99 Å and 1/6 at 6.58 Å", "energy_meV_per_magnetic_atom": 13.9}, {"order": "spins opposed in 1/3 of the Pu–Pu pairs at 3.99 Å and 1/3 at 6.58 Å", "energy_meV_per_magnetic_atom": 14.0}]}, "structure": {"cell": {"a": 7.979, "c": 18.493}, "sites": [["Li", "3a", 0, 0, 0], ["Li", "9e", 0.5, 0, 0], ["Y", "3b", 0, 0, 0.5], ["Pu", "9d", 0.5, 0, 0.5], ["S", "6c", 0, 0, 0.2511], ["S", "18h", 0.1644, 0.8356, 0.5837]], "relaxed_in": "r²SCAN", "starting_structure": "a calculated one from the Alexandria database"}, "ground_state": {"method": "r²SCAN", "program": "dft", "energy_above_hull_meV_per_atom": 7}, "notes_on_the_results": {"notes": ["By their coarse meshes of k-points, the list's energies can be several meV off.", "This is the lowest state found from eight collinear starts. The list's distances and energies, per Pu, are from rougher runs with fewer k-points, on the structure relaxed from parallel spins. With the full k-points, and relaxed only where that promised a gain, the best other state lies 1.0 meV per Pu higher. The list leaves out further states, from +23 up."]}}